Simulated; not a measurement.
{"formula": "RbRu(SO4)2", "space_group": "C2/m", "property": "refractive index and optical absorption", "method": {"name": "r²SCAN by independent particles, moved to HSE06's gap, without excitons, local fields, phonons or spin–orbit coupling", "program": "dft", "known_error": "We have no test on magnets, and in our tests on 54 other crystals with direct gaps over 1.2 eV, it missed the refractive index measured below the gap by 3% on average."}, "notes": ["The onsets share the error of HSE06's gap. In our one test on a magnet of a 4d or 5d metal HSE06's gap was about 2 eV wider than the measured one, and in 44 magnetic insulators of 3d metals it missed by 0.7 eV on average.", "The remaining notes are on the crystal's structure and ground state.", "r²SCAN can choose the wrong magnetic order, or give one to a crystal that really has none."], "caution": "Some of these results are doubtful; see the notes after them.", "structure": {"cell": {"a": 8.136, "b": 5.196, "c": 8.212, "beta": 95.64}, "sites": [["Rb", "2a", 0, 0, 0], ["Ru", "2c", 0, 0, 0.5], ["S", "4i", 0.3786, 0, 0.6893], ["O", "4i", 0.2538, 0, 0.5475], ["O", "4i", 0.317, 0, 0.8487], ["O", "8j", 0.0106, 0.2686, 0.3216]], "relaxed_in": "r²SCAN", "starting_structure": "a calculated one, made by putting other elements into a structure from the Materials Project or the Crystallography Open Database and relaxing it with the learned potential PET-OMat"}, "values": {"refractive_index_at_long_wavelengths": 1.74, "electronic_permittivity": 3.02, "refractive_index_at_589_nm": 1.78, "refractive_index_at_589_nm_by_polarisation": {"at 18° from a": 1.71, "at 13° from c": 1.76, "along b": 1.87}, "birefringence_at_long_wavelengths": 0.119, "birefringence_at_589_nm": 0.169, "abbe_number": null, "onset_of_direct_absorption_at_1_per_μm_eV": 2.81, "onset_above_band_gap_eV": 0.4, "onset_of_direct_absorption_at_10_per_μm_eV": 3.49, "direct_absorption_at_589_nm_per_μm": 0, "efficiency_of_an_ideal_solar_cell_0.5_μm_thick_by_direct_absorption_percent": 3.2}, "ground_state": {"method": "r²SCAN", "program": "dft", "energy_above_hull_meV_per_atom": 0, "magnetic_order": "antiferromagnetic"}, "notes_on_the_results": {"notes": ["Every transition is moved up by 1.64 eV, which makes the least direct gap 2.41 eV, as in HSE06. That is also its band gap.", "The transition across r²SCAN's least direct gap is forbidden or nearly so: its Kane energy 2|p|²/m is under 0.01 eV. No transition at that point up to 3.0 eV higher has a mean Kane energy of 1 eV.", "Direct absorption that is under 1 per μm, but can still matter in a thick piece, begins at the least direct gap of 2.41 eV.", "Some polarisation reaches 1 per μm at 2.80 eV, but from 2.89 to 3.18 eV none does, and only at 4.71 eV do they all. The first polarisation lies at 20° from b and the last at 19° from c, 83° apart. In between, the strongest absorption falls back to 0.01 per μm, at 3.13 eV.", "Up to 9 eV, the mean ε₂, smoothed by 0.1 eV, has 5 peaks, of which the lowest in energy and the most prominent are 1.7 at 3.6 eV, 2.1 at 5.0 eV, 2.4 at 6.6 eV and 2.3 at 8.7 eV.", "The mean index rises by 0.0439 from 656 to 486 nm, for an Abbe number of 17.8, which doesn't count, since the crystal absorbs at or near those wavelengths.", "Sunlight (AM1.5G) offers 7.3 mA/cm² above the band gap of 2.41 eV, of which a film 500 nm thick on a mirror, with no reflection at its front, absorbs 1.7. With only the radiative loss of a perfect absorber with that gap, a film's efficiency would be 3.2%. That is as uncertain as the absorption near the edge.", "The shift exceeds the gap that it corrects, so the strength of the absorption near the edge is uncertain. Where that absorption is strong, the index is uncertain too, even at long wavelengths. In a magnet one shift for all transitions is crude, and those within an ion's own shell, which colour many such crystals, are missing.", "A weaker band lies below the main absorption, and the onset at 1 per μm may be either's.", "The remaining notes are on the crystal's structure and ground state.", "Without a U, the gap in r²SCAN of a compound with moments on an open d shell can be several times too narrow.", "The ground state leaves out spin–orbit coupling, which is strong on Ru, and can change or remove the moments, and with them the order and any gap."]}, "run_times": {"this_property": ["HSE06 single point (24 atoms, 32 k-points, spin-polarised): 62 s on 16 vCPUs (Intel Xeon).", "r²SCAN single point with independent-particle optics (24 atoms, 128 k-points, 169 bands, k·p interpolation between the k-points, spin-polarised): 51 s on 16 vCPUs (AMD EPYC).", "r²SCAN single point with independent-particle optics (24 atoms, 128 k-points, 1 k-point for the optics, 42 empty bands, spin-polarised): 37 s on 16 vCPUs (AMD EPYC).", "Together these used 40 vCPU-minutes."]}}